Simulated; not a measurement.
{"formula": "C18H30N12NiO8S6", "space_group": "P-1", "property": "orbital make-up of the electronic states", "method": {"name": "r²SCAN+rVV10, with Löwdin's projections of the states", "program": "our DFT code", "known_error": "In our tests on 61 crystals, our DFT code and VASP agreed within 0.05 eV on a centre and 1 point on a share nine times in ten, but another choice of orbitals often changes a share by 10 to 60% of itself, and typically moves a centre by 0.1 eV, or by 0.3 for an early metal's d and 0.7 for a metal's p."}, "notes": ["Our DFT code projects the states on free atoms' orbitals, made orthogonal by Löwdin's method, and our own script averages over energy, so counts and shares are approximate.", "A shell's centre is the mean energy of the middle 80% of its filled states, over all its element's atoms, and its marks are the means around their 10% and 90% points. Its count includes its share of the bonds, so a formally empty shell has one too.", "Energies are from the valence-band top, and states are counted down to −12 eV. A shell may have gaps between its marks, so its centre is a mean and needn't be a level. Weight in a distant band can pull a mark far out, and the centre too.", "The shares of the highest filled and the lowest empty state are means over any states that are degenerate with them. Those within 0.3 eV can differ, since a flatter band nearby can outweigh that state.", "The rest of the states lies in shells that aren't named, such as most elements' outer s, or in no orbital, as between the atoms. Most metals' empty p shells aren't projected on, so their neighbours' counts and shares take in part of that weight."], "caution": "Some of these results are doubtful; see the notes after them.", "structure": {"cell": {"a": 7.185, "b": 9.851, "c": 11.087, "alpha": 86.13, "beta": 77.76, "gamma": 75.56}, "sites": [["Ni", "1a", 0, 0, 0], ["C", "2i", 0.0068, 0.1776, 0.4604], ["C", "2i", 0.018, 0.7467, 0.6474], ["C", "2i", 0.0813, 0.7604, 0.4259], ["C", "2i", 0.1284, 0.6086, 0.6422], ["C", "2i", 0.1904, 0.6228, 0.4202], ["C", "2i", 0.2155, 0.5433, 0.5279], ["C", "2i", 0.3193, 0.8357, 0.1147], ["C", "2i", 0.3262, 0.3978, 0.5191], ["C", "2i", 0.4361, 0.8669, 0.6917], ["O", "2i", 0.0151, 0.6142, 0.88], ["O", "2i", 0.0969, 0.387, 0.7821], ["O", "2i", 0.3314, 0.4643, 0.0626], ["O", "2i", 0.3555, 0.5002, 0.7982], ["N", "2i", 0.045, 0.8074, 0.0437], ["N", "2i", 0.2199, 0.749, 0.0876], ["N", "2i", 0.3914, 0.3396, 0.4132], ["N", "2i", 0.4485, 0.7959, 0.797], ["N", "2i", 0.4771, 0.7864, 0.162], ["N", "2i", 0.4891, 0.2034, 0.4148], ["H", "2i", 0.0503, 0.2058, 0.264], ["H", "2i", 0.0462, 0.7447, 0.9721], ["H", "2i", 0.0684, 0.207, 0.8867], ["H", "2i", 0.0602, 0.8193, 0.3417], ["H", "2i", 0.0976, 0.0715, 0.4556], ["H", "2i", 0.2099, 0.4317, 0.0818], ["H", "2i", 0.2561, 0.5726, 0.3322], ["H", "2i", 0.261, 0.6396, 0.0937], ["H", "2i", 0.3588, 0.4751, 0.9731], ["H", "2i", 0.3508, 0.3391, 0.6035], ["H", "2i", 0.4037, 0.8509, 0.8756], ["H", "2i", 0.4565, 0.145, 0.8085], ["H", "2i", 0.5219, 0.6825, 0.1843], ["H", "2i", 0.4901, 0.3085, 0.201], ["H", "2i", 0.5138, 0.8536, 0.5041], ["S", "2i", 0.1508, 0.5195, 0.785], ["S", "2i", 0.2417, 0.0119, 0.0827], ["S", "2i", 0.3248, 0.0401, 0.6851]], "relaxed_in": "r²SCAN+rVV10", "starting_structure": "a measured one from the Crystallography Open Database"}, "values": {"filled_shells": {"Ni 3d": {"electrons_per_atom": 8.7, "centre_eV": -1.18, "lower_mark_eV": -3.9, "upper_mark_eV": -0.1}, "C 2p": {"electrons_per_atom": 2.6, "centre_eV": -5.36, "lower_mark_eV": -9.8, "upper_mark_eV": -1.6}, "O 2p": {"electrons_per_atom": 4.9, "centre_eV": -4.23, "lower_mark_eV": -8.1, "upper_mark_eV": -2.0}, "N 2p": {"electrons_per_atom": 3.7, "centre_eV": -6.45, "lower_mark_eV": -10.7, "upper_mark_eV": -1.6}, "H 1s": {"electrons_per_atom": 0.5, "centre_eV": -7.53, "lower_mark_eV": -10.8, "upper_mark_eV": -3.5}, "S 3p": {"electrons_per_atom": 3.4, "centre_eV": -2.93, "lower_mark_eV": -7.3, "upper_mark_eV": -0.5}}, "shares_within_0.3_eV_of_the_valence_band_top_percent": {"Ni 3d": 63, "S 3p": 23, "N 2p": 6, "C 2p": 3, "the rest": 4}, "shares_within_0.3_eV_of_the_conduction_band_bottom_percent": {"Ni 3d": 49, "S 3p": 26, "N 2p": 14, "C 2p": 1, "H 1s": 1, "the rest": 9}, "shares_of_the_highest_filled_state_percent": {"Ni 3d": 60, "S 3p": 28, "N 2p": 7, "C 2p": 3, "the rest": 1}, "shares_of_the_lowest_empty_state_percent": {"Ni 3d": 50, "S 3p": 25, "N 2p": 14, "C 2p": 2, "H 1s": 1, "the rest": 9}}, "ground_state": {"method": "r²SCAN+rVV10", "program": "our DFT code", "energy_above_hull_meV_per_atom": 197, "magnetic_order": "none"}, "notes_on_the_results": {"notes": ["What a shell has below the lowest energy that is counted, as in the 2s bands of N, O and F, is left out, so its count can be short. That limit may run through a band here, so the marks and centres of N 2p and H 1s may depend on it.", "The remaining notes are on the crystal's structure and ground state.", "In our tests on crystals of molecules, so narrow a gap in r²SCAN+rVV10 was typically 40 to 50% narrower than HSE06's."]}, "run_times": {"this_property": ["Our DFT code, r²SCAN+rVV10 single point with density of states (75 atoms, 36 k-points, 240-point k-mesh for the density of states): 6.2 min on 16 vCPUs (Intel Xeon)."]}}